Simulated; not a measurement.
{"formula": "RbAuSe3", "space_group": "C2/c", "property": "Mössbauer parameters", "of": {"nucleus": "197Au"}, "method": {"name": "r²SCAN+rVV10", "program": "dft", "known_error": "Those of linear gold(I) were 11 to 38% too small, and those of square-planar gold(III) up to 1.9 mm/s off, most of all where the measured one is near zero."}, "notes": ["Spin–orbit coupling is left out, which can move the gradients at and beside Au. In our tests it moved some heavy elements' by next to nothing, and Bi's in Bi₂Se₃ by over half.", "The line was fitted to shifts from −1.47 to +2.45 mm/s, so one outside that range may be further off.", "The remaining notes are on the crystal's structure and ground state.", "The gap in r²SCAN+rVV10 is typically 20 to 30% too narrow, by our tests."], "structure": {"cell": {"a": 6.577, "b": 12.348, "c": 7.556, "beta": 105.26}, "sites": [["Rb", "4e", 0, 0.1604, 0.25], ["Au", "4e", 0, 0.4356, 0.25], ["Se", "4e", 0, 0.8023, 0.25], ["Se", "8f", 0.2427, 0.4217, 0.0591]], "relaxed_in": "r²SCAN+rVV10", "starting_structure": "a calculated one, made by putting other elements into a structure from the Materials Project or the Crystallography Open Database and relaxing it with the learned potential PET-OMat"}, "values": {"sites": {"Au": {"isomer_shift_mm_per_s": null, "quadrupole_splitting_mm_per_s": -5.05, "Vzz_1e21_V_per_m2": -47.6, "asymmetry": 0.02, "Vzz_axis": "towards a neighbouring Se"}}}, "ground_state": {"method": "r²SCAN+rVV10", "program": "dft", "energy_above_hull_meV_per_atom": 33, "magnetic_order": "none"}, "notes_on_the_results": {"notes": ["The parameters are for atoms at rest. Velocities are for the γ ray of 77.3 keV. The splitting has the sign of eQVzz, for the ground level's tabulated quadrupole moment Q of +547 mb (Stone, IAEA, INDC(NDS)-0833, 2021).", "At Au the isomer shift comes out as +3.05 mm/s.", "By Löwdin's projections in the DFT code, Au's d orbitals hold 9.67 electrons, and dxy + dx²−y² − (dxz + dyz)/2 − dz² is +0.22, with z along the axis of Vzz. These counts move charge from anions to cations, so they compare only between sites with like neighbours, and to about 0.03 electron. A positive imbalance makes Vzz more positive, but uneven p orbitals, which aren't counted, often outweigh it.", "The isomer shift is against a source in Pt, from the density at the nucleus by a straight line that is fitted to the measured shifts of 12 sites. It misses those by nearly a fifth of their range, so the shift isn't given as a value."]}, "run_times": {"this_property": ["r²SCAN+rVV10 single point with electric field gradients (10 atoms, 180 k-points): 25 s on 4 vCPUs (Intel Xeon).", "r²SCAN+rVV10 single point (10 atoms, 180 k-points): 20 s on 16 vCPUs (Intel Xeon).", "Together these used 7.0 vCPU-minutes."]}}